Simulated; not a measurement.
{"formula": "Ag(AsF6)2", "space_group": "P-1", "property": "electric field gradients and quadrupole couplings", "method": {"name": "r²SCAN+rVV10", "program": "dft", "known_error": "In our tests on 74 crystals, none a known magnet or with a U, 83 quadrupole couplings lay typically 10% from the measured ones, but small ones can be far off, and in four salts with nearly degenerate d orbitals Fe's Mössbauer splittings were mostly 1.6 to 3 times too large."}, "notes": ["The gradients are for atoms at rest. Vzz is the tensor's principal value of largest size. A coupling is the size of eQVzz/h, for the isotope's tabulated quadrupole moment Q (Stone, IAEA, INDC(NDS)-0833, 2021). A site's number counts its element's sites in the structure's order.", "The gradients are those of the magnetic state, whose order, uneven filling of the orbitals or slight distortion can give a site a gradient or an asymmetry that the structure's symmetry forbids. Where it makes a site's atoms differ, the largest is given. An NQR line leaves out the hyperfine field of that order, which would split it.", "The remaining notes are on the crystal's structure and ground state.", "Without a U, the gap in r²SCAN+rVV10 of a compound with moments on an open d shell can be several times too narrow.", "r²SCAN+rVV10 can choose the wrong magnetic order, or give one to a crystal that really has none."], "caution": "Some of these results are doubtful; see the notes after them.", "structure": {"cell": {"a": 4.98, "b": 5.142, "c": 8.286, "alpha": 75.84, "beta": 88.8, "gamma": 67.5}, "sites": [["Ag", "1a", 0, 0, 0], ["As", "2i", 0.2451, 0.5225, 0.7332], ["F", "2i", 0.1174, 0.271, 0.2671], ["F", "2i", 0.1862, 0.2899, 0.6383], ["F", "2i", 0.2154, 0.2889, 0.9359], ["F", "2i", 0.2946, 0.7476, 0.5606], ["F", "2i", 0.3119, 0.7319, 0.8654], ["F", "2i", 0.3842, 0.688, 0.2285]], "relaxed_in": "r²SCAN+rVV10", "starting_structure": "a guess, made by putting other elements into another crystal's structure, and relaxing or resizing it with learned potentials"}, "values": {"sites": {"Ag": {"Vzz_1e21_V_per_m2": -22.9, "asymmetry": 0.16}, "As": {"Vzz_1e21_V_per_m2": 3.93, "asymmetry": 0.81, "Vzz_axis": "at 48° to its shortest bond (to F)", "isotope": "75As", "quadrupole_coupling_size_MHz": 29.6, "highest_NQR_line_MHz": 16.3}, "F1": {"Vzz_1e21_V_per_m2": 21.2, "asymmetry": 0.04}, "F2": {"Vzz_1e21_V_per_m2": 21.3, "asymmetry": 0.06}, "F3": {"Vzz_1e21_V_per_m2": 18.0, "asymmetry": 0.44}, "F4": {"Vzz_1e21_V_per_m2": 21.8, "asymmetry": 0.04}, "F5": {"Vzz_1e21_V_per_m2": 17.6, "asymmetry": 0.48}, "F6": {"Vzz_1e21_V_per_m2": 21.1, "asymmetry": 0.06}}}, "ground_state": {"method": "r²SCAN+rVV10", "program": "dft", "energy_above_hull_meV_per_atom": 0, "magnetic_order": "ferromagnetic", "kind_of_order_is_decided_in_this_method": false}, "notes_on_the_results": {"notes": ["By Löwdin's projections, As's p orbital along the axis of Vzz holds 0.56 electrons, and the two across it 0.56 each on average. These counts move charge from anions to cations, so they compare only between sites with like neighbours, and to about 0.03 electron. In our tests an imbalance of under 0.2 electron followed the gradient poorly.", "Where the asymmetry is near 1, Vzz's sign and axis say little.", "The remaining notes are on the crystal's structure and ground state.", "The magnetic order is undecided, since the lowest states are too close to rank with confidence."]}, "run_times": {"this_property": ["r²SCAN+rVV10 single point with electric field gradients (15 atoms, 216 k-points, spin-polarised): 37 s on 16 vCPUs (AMD EPYC).", "r²SCAN+rVV10 single point (15 atoms, 216 k-points, spin-polarised): 45 s on 16 vCPUs (AMD EPYC).", "Together these used 22 vCPU-minutes."]}}